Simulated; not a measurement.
{"formula": "InSb2Se3", "space_group": "P-3m1", "property": "relaxed structure and formation energy", "method": {"name": "r²SCAN+rVV10", "program": "dft", "known_error": "On layered crystals in our tests, it missed measured formation enthalpies by 0.08 eV per atom and volumes by 1.9% on average. Its competing phases and elements may have used any of our builds. Put on one zero, their energies agreed within 0.13 meV per atom in nine of ten, but about one magnetic run in fifty ended in another state."}, "notes": ["The values with spin–orbit coupling rest on a further run, with no atom moved. All the others leave it out.", "The hull is built from a list of measured and predicted phases of these elements, in the same method. Most of those were relaxed by a learned potential and then loosely by DFT, which in a few left the potential's cell as it was.", "A label such as Sb1 counts that element's sites, in the structure's order.", "The formation energy is relative to fcc In, rhombohedral Sb and trigonal Se.", "Our list of phases has no other structure of this formula, so none was compared.", "Its two gaps alone don't show whether spin–orbit coupling has inverted the bands."], "caution": "Some of these results are doubtful; see the notes after them.", "values": {"formation_energy_eV_per_atom": -0.384, "energy_above_hull_meV_per_atom": 26, "cohesive_energy_eV_per_atom": 3.11, "band_gap_eV": 0.0, "states_at_fermi_level_per_eV_per_atom": 0.013, "unenhanced_sommerfeld_coefficient_mJ_per_K2_per_mol_of_atoms": 0.03, "density_g_per_cm3": 5.99, "volume_Å3_per_atom": 27.51, "magnetic_order": "none", "formation_energy_with_spin_orbit_eV_per_atom": -0.38, "band_gap_with_spin_orbit_eV": 0.07, "dimensions_of_bonding": 2, "is_polar": false, "nearest_neighbours_Å": {"In–Se": 2.67, "Sb–Se": 2.79, "Sb–Sb": 2.85}, "neighbours": {"In": "6 Se (3 at 2.67 and 3 at 2.95 Å)", "Sb1": "6 Se (3 at 2.79 and 3 at 2.98 Å) [SbSe₆ octahedron, angles 85 to 93°]", "Sb2": "3 Sb at 2.85 Å [trigonal pyramid]", "Se1": "3 Sb at 2.79 Å", "Se2": "3 In at 2.67 Å", "Se3": "3 In at 2.95 Å and 3 Sb at 2.98 Å"}, "lowest_mixture_of_other_formulas": [{"formula": "InSbSe3", "space_group": "Pnma", "share_of_atoms": 0.833, "formation_energy_eV_per_atom": -0.492, "structure_is_from": "the Materials Project"}, {"formula": "Sb", "share_of_atoms": 0.167}], "energy_above_that_mixture_meV_per_atom": 26}, "structure": {"cell": {"a": 4.046, "c": 23.286}, "sites": [["In", "2c", 0, 0, 0.1202], ["Sb", "2d", "1/3", "2/3", 0.2771], ["Sb", "2d", "1/3", "2/3", 0.5349], ["Se", "2c", 0, 0, 0.3428], ["Se", "2d", "1/3", "2/3", 0.0649], ["Se", "2d", "1/3", "2/3", 0.8024]], "relaxed_in": "r²SCAN+rVV10", "before_relaxation": {"source": "a calculated one, made by putting other elements into a structure from the Materials Project or the Crystallography Open Database and relaxing it with the learned potential PET-OMat", "space_group": "P-3m1", "cell": {"a": 4.086, "c": 24.636}, "sites": [["In", "2c", 0, 0, 0.1251], ["Sb", "2d", "1/3", "2/3", 0.2758], ["Sb", "2d", "1/3", "2/3", 0.5336], ["Se", "2c", 0, 0, 0.3381], ["Se", "2d", "1/3", "2/3", 0.072], ["Se", "2d", "1/3", "2/3", 0.8001]]}}, "notes_on_the_results": {"notes": ["DFT reaches this structure both by itself and after a learned potential has taken the relaxation's first steps. No distortion of lower symmetry was looked for, except any that an order of spins or orbitals brings, so the crystal may be unstable against one.", "The states at the Fermi level are averaged over about 0.1 eV. The mesh of k-points doesn't resolve so few, so they and the Sommerfeld coefficient are only rough.", "Through its 6 Se, In shares edges with 6 In and 3 Sb, and corners with 3 Sb. Through its 6 Se, Sb1 shares edges with 3 In and 6 Sb, and corners with 3 In.", "The strongest bonds, judged by their lengths, form layers, and the shortest contact between those is Sb–Se at 3.68 Å.", "No moments survive from a start with parallel spins.", "Any gap is under 0.05 eV, as the valence and conduction bands touch or nearly do.", "Its bands, in r²SCAN+rVV10, touch or overlap only slightly, and that functional can close a real gap."]}, "run_times": {"relaxation_and_ground_state": ["r²SCAN+rVV10 single point, 4 runs (12 atoms, 36 k-points): from 6 s (light settings) to 22 s (spin-polarised) on 4 vCPUs (Intel Xeon), summing to 54 s.", "r²SCAN+rVV10 relaxation, 3 runs (12 atoms): from 19 s (36 k-points, 7 steps) to 60 s (144 k-points, 5 steps) on 4 vCPUs (Intel Xeon), summing to 1.9 min.", "r²SCAN+rVV10 relaxation (12 atoms, 36 k-points, 5 steps): 7 s on 16 vCPUs (AMD EPYC).", "r²SCAN+rVV10 single point with band energies, 4 runs (12 atoms, 144 k-points): from 10 s (bands at 9 k-points) to 87 s (bands at 332 k-points) on 4 vCPUs, summing to 2.3 min.", "r²SCAN+rVV10 single point with band energies (12 atoms, 144 k-points, bands at 39 k-points): 3 s on one H100 GPU.", "r²SCAN+rVV10 single point with density of states (12 atoms, 98 k-points, 784-point k-mesh for the density of states): 75 s on 4 vCPUs (Intel Xeon Platinum 8488C).", "r²SCAN+rVV10+SOC single point with density of states (12 atoms, 98 k-points, 784-point k-mesh for the density of states): 2.4 min on 16 vCPUs (AMD EPYC).", "r²SCAN+rVV10+SOC single point with band energies (12 atoms, 98 k-points, bands at 11 k-points): 3 s on one H100 GPU.", "r²SCAN+rVV10+SOC single point with band energies (12 atoms, 98 k-points, with a search for the band edges over many further k-points): 13 s on 16 vCPUs (AMD EPYC).", "Together these used 69 vCPU-minutes and 6 s of an H100."]}}